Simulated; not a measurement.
{"material": "amorphous Ga₀.₆Ge₀.₄O₁.₇ on GaN", "family": "amorphous insulators on GaN and silicon carbide", "design": {"channel": "GaN", "host": "Ga", "guest": "Ge", "share": 0.4, "nitrogen": 0}, "what": "one periodic stack of amorphous Ga₀.₆Ge₀.₄O₁.₇ and GaN(0001), with two interfaces", "formula": "Ga148Ge19H18N120O89", "method": "Quenched from the melt with the learned potential PET-MAD, and partly relaxed in r²SCAN with the channel's inner planes held. The barriers use this stack's line-up, HSE06 edges for the channel, and dielectric-dependent PBE0 edges for the vibrating glass. The channel is two mirrored halves, whose backs are capped with hydrogen and face each other across a gap.", "check_against_measurements": {"summary": "Barriers for holes were compared with 18 photoemission values from three groups, mostly of simple oxides on GaN. A change of insulator within one group's values was 0.63 eV off, against 1.03 eV for predicting no change, but among the metal oxides alone it was hardly better than predicting no change. Barriers for electrons failed the same check (1.6 eV off, no better than no change), and oxynitrides, the interface's own dipole and the other properties are unchecked.", "properties": {"barrier for holes": {"bar": "missed, with an error in a change of 0.63 eV, where 0.5 was allowed and predicting no change gives 1.03", "least_change_taken_as_resolved": "0.65 eV"}}, "failed": {"barrier for electrons": "an error in a change of 1.63 eV, against a bar of 0.50 and 1.60 for predicting no change"}}, "known_limit": "Against 12 measured cases on GaN and SiC, ten of this method's conduction edges were within about 0.8 eV, as often high as low. MgO's was about 3 eV too low, and that of an oxide of Al and Ti 1.5 eV too high. So a change in the barrier for electrons between insulators was no better than predicting none.", "caveats": ["By our own rule, a cell is partly crystallised if its cations' strongest Bragg peak is over half a perfect crystal's. Glassy ones have 0.15 to 0.4 of it, and some lie between.", "The hybrid's gaps of these glasses can miss those of real films by about 2 eV either way. Silica's is 9.9 eV against a measured 8.9 (Afanas'ev and Stesmans, 2000), and MgO's barriers on GaN are 2.3 eV for holes and 0.1 for electrons, against a measured 1.2 and 2.8 (Supardan and colleagues, 2019)."], "against_photoemission": "This very pair wasn't compared. In the check's Ga₂O₃ on GaN, the insulator's conduction edge over the channel's valence edge is 0.38 eV below one group's measured value, and the barrier for holes is within 0.1 eV of one group's measured value. This design may miss by another amount.", "quench_ps": 14.4, "partly_crystallised": false, "strongest_bragg_peak_of_the_cations": 0.197, "barriers_ev": {"electrons": 0.838, "holes": 1.686}, "r2scan_gap_at_one_k_point_ev": 2.402, "largest_force_left_ev_angstrom": 0.149, "structure_from_learned_potential": {"lattice_angstrom": [[9.567, 5.524, 0.0], [-9.567, 5.524, 0.0], [0.0, 0.0, 46.971]], "sites_fractional": [["Ga", 0.003, 0.503, 0.5989], ["Ga", 0.1658, 0.8301, 0.5968], ["Ga", 0.997, 0.9945, 0.5974], ["Ga", 0.1618, 0.3299, 0.5977], ["Ga", 0.3309, 0.6674, 0.5946], ["Ga", 0.33, 0.1629, 0.5985], ["Ga", 0.4921, 0.4924, 0.5991], ["Ga", 0.6573, 0.8228, 0.6013], ["Ga", 0.5035, 0.0039, 0.595], ["Ga", 0.6728, 0.3353, 0.5968], ["Ga", 0.8323, 0.6615, 0.5974], ["Ga", 0.8333, 0.1622, 0.5956], ["N", 0.1647, 0.6668, 0.5822], ["N", 0.3314, 0.9976, 0.5841], ["N", 0.1621, 0.164, 0.5838], ["N", 0.3292, 0.4966, 0.5842], ["N", 0.5026, 0.8336, 0.5833], ["N", 0.5006, 0.3311, 0.5848], ["N", 0.662, 0.6605, 0.5861], ["N", 0.8257, 0.9889, 0.5848], ["N", 0.6709, 0.1695, 0.5823], ["N", 0.8377, 0.5016, 0.5832], ["N", 0.9988, 0.8291, 0.5835], ["N", 0.9989, 0.3337, 0.5841], ["Ga", 0.1656, 0.6666, 0.5415], ["Ga", 0.3326, 0.9997, 0.5422], ["Ga", 0.166, 0.1663, 0.5424], ["Ga", 0.3328, 0.499, 0.5422], ["Ga", 0.5016, 0.8337, 0.542], ["Ga", 0.5002, 0.3331, 0.5428], ["Ga", 0.6659, 0.6663, 0.5432], ["Ga", 0.8317, 0.9973, 0.5427], ["Ga", 0.6676, 0.1677, 0.5414], ["Ga", 0.8346, 0.5005, 0.5421], ["Ga", 0.9999, 0.8326, 0.5421], ["Ga", 0.0003, 0.3342, 0.5424], ["N", 0.0, 0.5, 0.5284], ["N", 0.1667, 0.8333, 0.5284], ["N", 0.0, 0.0, 0.5284], ["N", 0.1667, 0.3333, 0.5284], ["N", 0.3333, 0.6667, 0.5284], ["N", 0.3333, 0.1667, 0.5284], ["N", 0.5, 0.5, 0.5284], ["N", 0.6667, 0.8333, 0.5284], ["N", 0.5, 0.0, 0.5284], ["N", 0.6667, 0.3333, 0.5284], ["N", 0.8333, 0.6667, 0.5284], ["N", 0.8333, 0.1667, 0.5284], ["Ga", 0.0, 0.5, 0.4867], ["Ga", 0.1667, 0.8333, 0.4867], ["Ga", 0.0, 0.0, 0.4867], ["Ga", 0.1667, 0.3333, 0.4867], ["Ga", 0.3333, 0.6667, 0.4867], ["Ga", 0.3333, 0.1667, 0.4867], ["Ga", 0.5, 0.5, 0.4867], ["Ga", 0.6667, 0.8333, 0.4867], ["Ga", 0.5, 0.0, 0.4867], ["Ga", 0.6667, 0.3333, 0.4867], ["Ga", 0.8333, 0.6667, 0.4867], ["Ga", 0.8333, 0.1667, 0.4867], ["N", 0.1667, 0.6667, 0.4731], ["N", 0.3333, 1.0, 0.4731], ["N", 0.1667, 0.1667, 0.4731], ["N", 0.3333, 0.5, 0.4731], ["N", 0.5, 0.8333, 0.4731], ["N", 0.5, 0.3333, 0.4731], ["N", 0.6667, 0.6667, 0.4731], ["N", 0.8333, 1.0, 0.4731], ["N", 0.6667, 0.1667, 0.4731], ["N", 0.8333, 0.5, 0.4731], ["N", 0.0, 0.8333, 0.4731], ["N", 1.0, 0.3333, 0.4731], ["Ga", 0.1667, 0.6667, 0.4315], ["Ga", 0.3333, 1.0, 0.4315], ["Ga", 0.1667, 0.1667, 0.4315], ["Ga", 0.3333, 0.5, 0.4315], ["Ga", 0.5, 0.8333, 0.4315], ["Ga", 0.5, 0.3333, 0.4315], ["Ga", 0.6667, 0.6667, 0.4315], ["Ga", 0.8333, 1.0, 0.4315], ["Ga", 0.6667, 0.1667, 0.4315], ["Ga", 0.8333, 0.5, 0.4315], ["Ga", 0.0, 0.8333, 0.4315], ["Ga", 1.0, 0.3333, 0.4315], ["N", 0.0, 0.5, 0.4178], ["N", 0.1667, 0.8333, 0.4178], ["N", 0.0, 0.0, 0.4178], ["N", 0.1667, 0.3333, 0.4178], ["N", 0.3333, 0.6667, 0.4178], ["N", 0.3333, 0.1667, 0.4178], ["N", 0.5, 0.5, 0.4178], ["N", 0.6667, 0.8333, 0.4178], ["N", 0.5, 0.0, 0.4178], ["N", 0.6667, 0.3333, 0.4178], ["N", 0.8333, 0.6667, 0.4178], ["N", 0.8333, 0.1667, 0.4178], ["Ga", 0.0, 0.5, 0.3762], ["Ga", 0.1667, 0.8333, 0.3762], ["Ga", 0.0, 0.0, 0.3762], ["Ga", 0.1667, 0.3333, 0.3762], ["Ga", 0.3333, 0.6667, 0.3762], ["Ga", 0.3333, 0.1667, 0.3762], ["Ga", 0.5, 0.5, 0.3762], ["Ga", 0.6667, 0.8333, 0.3762], ["Ga", 0.5, 0.0, 0.3762], ["Ga", 0.6667, 0.3333, 0.3762], ["Ga", 0.8333, 0.6667, 0.3762], ["Ga", 0.8333, 0.1667, 0.3762], ["N", 0.1667, 0.6667, 0.3625], ["N", 0.3333, 1.0, 0.3625], ["N", 0.1667, 0.1667, 0.3625], ["N", 0.3333, 0.5, 0.3625], ["N", 0.5, 0.8333, 0.3625], ["N", 0.5, 0.3333, 0.3625], ["N", 0.6667, 0.6667, 0.3625], ["N", 0.8333, 1.0, 0.3625], ["N", 0.6667, 0.1667, 0.3625], ["N", 0.8333, 0.5, 0.3625], ["N", 0.0, 0.8333, 0.3625], ["N", 1.0, 0.3333, 0.3625], ["H", 0.3333, 1.0, 0.3408], ["H", 0.1667, 0.1667, 0.3408], ["H", 0.3333, 0.5, 0.3408], ["H", 0.5, 0.8333, 0.3408], ["H", 0.6667, 0.6667, 0.3408], ["H", 0.6667, 0.1667, 0.3408], ["H", 0.8333, 0.5, 0.3408], ["H", 0.0, 0.8333, 0.3408], ["H", 1.0, 0.3333, 0.3408], ["Ga", 0.0019, 0.5111, 0.0002], ["Ga", 0.1692, 0.8294, 0.9955], ["Ga", 0.9976, 0.9992, 0.0001], ["Ga", 0.1702, 0.3373, 0.9991], ["Ga", 0.3331, 0.6656, 0.0014], ["Ga", 0.3301, 0.1642, 0.0019], ["Ga", 0.5185, 0.5101, 0.0012], ["Ga", 0.6739, 0.8391, 0.9997], ["Ga", 0.5032, 0.0048, 0.9987], ["Ga", 0.6689, 0.3355, 0.0014], ["Ga", 0.8171, 0.6506, 0.9977], ["Ga", 0.8355, 0.1717, 0.9993], ["N", 0.1719, 0.6731, 0.015], ["N", 0.333, 0.9982, 0.0127], ["N", 0.1634, 0.1669, 0.0133], ["N", 0.3417, 0.4991, 0.0127], ["N", 0.5033, 0.837, 0.0115], ["N", 0.4972, 0.3305, 0.0136], ["N", 0.6731, 0.6798, 0.0164], ["N", 0.8376, 0.0071, 0.0136], ["N", 0.6674, 0.1667, 0.0142], ["N", 0.8313, 0.4995, 0.0152], ["N", 0.9965, 0.8277, 0.0091], ["N", 0.0049, 0.3409, 0.0119], ["Ga", 0.1671, 0.6682, 0.0554], ["Ga", 0.3331, 0.9983, 0.0546], ["Ga", 0.1659, 0.1668, 0.0553], ["Ga", 0.3347, 0.4997, 0.0549], ["Ga", 0.5009, 0.8342, 0.0544], ["Ga", 0.4999, 0.333, 0.0554], ["Ga", 0.6682, 0.6687, 0.0563], ["Ga", 0.8336, 0.0008, 0.0551], ["Ga", 0.6667, 0.1664, 0.0553], ["Ga", 0.8333, 0.5006, 0.0557], ["Ga", 0.9995, 0.8312, 0.0534], ["Ga", 0.0005, 0.3347, 0.0544], ["N", 0.0, 0.5, 0.0689], ["N", 0.1667, 0.8333, 0.0689], ["N", 0.0, 0.0, 0.0689], ["N", 0.1667, 0.3333, 0.0689], ["N", 0.3333, 0.6667, 0.0689], ["N", 0.3333, 0.1667, 0.0689], ["N", 0.5, 0.5, 0.0689], ["N", 0.6667, 0.8333, 0.0689], ["N", 0.5, 0.0, 0.0689], ["N", 0.6667, 0.3333, 0.0689], ["N", 0.8333, 0.6667, 0.0689], ["N", 0.8333, 0.1667, 0.0689], ["Ga", 0.0, 0.5, 0.1106], ["Ga", 0.1667, 0.8333, 0.1106], ["Ga", 0.0, 0.0, 0.1106], ["Ga", 0.1667, 0.3333, 0.1106], ["Ga", 0.3333, 0.6667, 0.1106], ["Ga", 0.3333, 0.1667, 0.1106], ["Ga", 0.5, 0.5, 0.1106], ["Ga", 0.6667, 0.8333, 0.1106], ["Ga", 0.5, 0.0, 0.1106], ["Ga", 0.6667, 0.3333, 0.1106], ["Ga", 0.8333, 0.6667, 0.1106], ["Ga", 0.8333, 0.1667, 0.1106], ["N", 0.1667, 0.6667, 0.1242], ["N", 0.3333, 1.0, 0.1242], ["N", 0.1667, 0.1667, 0.1242], ["N", 0.3333, 0.5, 0.1242], ["N", 0.5, 0.8333, 0.1242], ["N", 0.5, 0.3333, 0.1242], ["N", 0.6667, 0.6667, 0.1242], ["N", 0.8333, 1.0, 0.1242], ["N", 0.6667, 0.1667, 0.1242], ["N", 0.8333, 0.5, 0.1242], ["N", 0.0, 0.8333, 0.1242], ["N", 1.0, 0.3333, 0.1242], ["Ga", 0.1667, 0.6667, 0.1659], ["Ga", 0.3333, 1.0, 0.1659], ["Ga", 0.1667, 0.1667, 0.1659], ["Ga", 0.3333, 0.5, 0.1659], ["Ga", 0.5, 0.8333, 0.1659], ["Ga", 0.5, 0.3333, 0.1659], ["Ga", 0.6667, 0.6667, 0.1659], ["Ga", 0.8333, 1.0, 0.1659], ["Ga", 0.6667, 0.1667, 0.1659], ["Ga", 0.8333, 0.5, 0.1659], ["Ga", 0.0, 0.8333, 0.1659], ["Ga", 1.0, 0.3333, 0.1659], ["N", 0.0, 0.5, 0.1795], ["N", 0.1667, 0.8333, 0.1795], ["N", 0.0, 0.0, 0.1795], ["N", 0.1667, 0.3333, 0.1795], ["N", 0.3333, 0.6667, 0.1795], ["N", 0.3333, 0.1667, 0.1795], ["N", 0.5, 0.5, 0.1795], ["N", 0.6667, 0.8333, 0.1795], ["N", 0.5, 0.0, 0.1795], ["N", 0.6667, 0.3333, 0.1795], ["N", 0.8333, 0.6667, 0.1795], ["N", 0.8333, 0.1667, 0.1795], ["Ga", 0.0, 0.5, 0.2212], ["Ga", 0.1667, 0.8333, 0.2212], ["Ga", 0.0, 0.0, 0.2212], ["Ga", 0.1667, 0.3333, 0.2212], ["Ga", 0.3333, 0.6667, 0.2212], ["Ga", 0.3333, 0.1667, 0.2212], ["Ga", 0.5, 0.5, 0.2212], ["Ga", 0.6667, 0.8333, 0.2212], ["Ga", 0.5, 0.0, 0.2212], ["Ga", 0.6667, 0.3333, 0.2212], ["Ga", 0.8333, 0.6667, 0.2212], ["Ga", 0.8333, 0.1667, 0.2212], ["N", 0.1667, 0.6667, 0.2348], ["N", 0.3333, 1.0, 0.2348], ["N", 0.1667, 0.1667, 0.2348], ["N", 0.3333, 0.5, 0.2348], ["N", 0.5, 0.8333, 0.2348], ["N", 0.5, 0.3333, 0.2348], ["N", 0.6667, 0.6667, 0.2348], ["N", 0.8333, 1.0, 0.2348], ["N", 0.6667, 0.1667, 0.2348], ["N", 0.8333, 0.5, 0.2348], ["N", 0.0, 0.8333, 0.2348], ["N", 1.0, 0.3333, 0.2348], ["H", 0.3333, 1.0, 0.2565], ["H", 0.1667, 0.1667, 0.2565], ["H", 0.3333, 0.5, 0.2565], ["H", 0.5, 0.8333, 0.2565], ["H", 0.6667, 0.6667, 0.2565], ["H", 0.6667, 0.1667, 0.2565], ["H", 0.8333, 0.5, 0.2565], ["H", 0.0, 0.8333, 0.2565], ["H", 1.0, 0.3333, 0.2565], ["O", 0.5651, 0.2233, 0.8036], ["O", 0.2178, 0.5825, 0.9148], ["O", 0.7989, 0.1031, 0.7281], ["Ga", 0.1559, 0.6163, 0.8801], ["Ga", 0.2055, 0.2909, 0.7826], ["O", 0.8181, 0.1664, 0.9605], ["O", 0.6047, 0.7068, 0.799], ["O", 0.4287, 0.9824, 0.8404], ["O", 0.1822, 0.8782, 0.8142], ["O", 0.1886, 0.6262, 0.8129], ["Ge", 0.8392, 0.8863, 0.9385], ["Ga", 0.5339, 0.6112, 0.6667], ["O", 0.7332, 0.3534, 0.6341], ["O", 0.3107, 0.1564, 0.6364], ["Ge", 0.4687, 0.2236, 0.7029], ["Ga", 0.425, 0.9721, 0.7399], ["Ge", 0.7143, 0.8811, 0.8115], ["O", 0.645, 0.0139, 0.6772], ["Ge", 0.1958, 0.9676, 0.7829], ["O", 0.9922, 0.825, 0.6874], ["O", 0.3338, 0.9818, 0.9002], ["O", 0.7603, 0.9217, 0.7703], ["O", 0.9968, 0.5868, 0.9664], ["O", 0.3328, 0.7132, 0.6321], ["Ge", 0.6933, 0.1969, 0.945], ["Ge", 0.7478, 0.9711, 0.8765], ["Ga", 0.6199, 0.3075, 0.8934], ["O", 0.4435, 0.4793, 0.9342], ["O", 0.138, 0.7519, 0.8575], ["O", 0.3417, 0.8083, 0.6776], ["Ge", 0.6778, 0.9547, 0.7092], ["Ge", 0.7718, 0.096, 0.7682], ["Ge", 0.8914, 0.8452, 0.7139], ["O", 0.5943, 0.7741, 0.6416], ["Ge", 0.3656, 0.4791, 0.7277], ["Ga", 0.2668, 0.0922, 0.8814], ["O", 0.3468, 0.7441, 0.8644], ["Ge", 0.165, 0.1638, 0.9437], ["O", 0.8858, 0.3055, 0.6752], ["O", 0.0255, 0.8485, 0.7703], ["O", 0.8264, 0.499, 0.7], ["Ga", 0.5125, 0.0288, 0.8021], ["O", 0.3058, 0.5912, 0.7437], ["O", 0.0442, 0.1826, 0.6871], ["Ge", 0.1761, 0.4596, 0.8283], ["O", 0.5984, 0.0879, 0.7616], ["O", 0.9071, 0.9552, 0.8142], ["Ge", 0.987, 0.24, 0.6588], ["O", 0.1363, 0.8063, 0.6387], ["O", 0.5128, 0.8655, 0.7247], ["O", 0.608, 0.9708, 0.8934], ["O", 0.7447, 0.8467, 0.6987], ["O", 0.5761, 0.3158, 0.7326], ["O", 0.8956, 0.6736, 0.8168], ["O", 0.3584, 0.5387, 0.8339], ["Ga", 0.2545, 0.6839, 0.7733], ["O", 0.5868, 0.4877, 0.8307], ["O", 0.6534, 0.5441, 0.9723], ["O", 0.3637, 0.0391, 0.7715], ["Ga", 0.0238, 0.1952, 0.7261], ["Ga", 0.9087, 0.6525, 0.7753], ["O", 0.7105, 0.3822, 0.8574], ["Ge", 0.8771, 0.6483, 0.9073], ["O", 0.676, 0.8455, 0.8488], ["Ga", 0.5752, 0.4266, 0.9411], ["O", 0.0351, 0.5838, 0.7665], ["O", 0.3701, 0.3032, 0.6924], ["O", 0.8897, 0.1183, 0.8623], ["Ga", 0.018, 0.104, 0.8411], ["O", 0.7091, 0.4967, 0.9105], ["Ga", 0.1479, 0.6624, 0.9427], ["O", 0.7444, 0.491, 0.7668], ["O", 0.2781, 0.6168, 0.9647], ["O", 0.8687, 0.7023, 0.8714], ["O", 0.2212, 0.3122, 0.7398], ["O", 0.1102, 0.0086, 0.856], ["O", 0.1494, 0.3113, 0.6387], ["O", 0.9777, 0.9564, 0.6358], ["Ga", 0.0303, 0.8186, 0.8423], ["O", 0.3862, 0.5735, 0.6931], ["O", 0.1754, 0.3179, 0.9577], ["O", 0.3957, 0.8324, 0.7974], ["Ga", 0.6903, 0.1827, 0.6561], ["Ge", 0.9836, 0.8171, 0.6509], ["Ga", 0.3042, 0.5105, 0.9377], ["Ga", 0.5422, 0.2998, 0.8354], ["O", 0.8903, 0.759, 0.9355], ["O", 0.5963, 0.2638, 0.6765], ["O", 0.8435, 0.15, 0.6349], ["O", 0.9714, 0.1724, 0.7681], ["O", 0.4391, 0.227, 0.8673], ["O", 0.7016, 0.8415, 0.961], ["Ge", 0.2849, 0.795, 0.8314], ["Ga", 0.727, 0.4627, 0.6654], ["O", 0.7215, 0.2345, 0.9093], ["O", 0.8296, 0.9263, 0.9038], ["O", 0.8329, 0.7036, 0.7368], ["O", 0.0869, 0.4562, 0.8587], ["O", 0.1377, 0.4228, 0.7868], ["Ge", 0.483, 0.5411, 0.8111], ["Ga", 0.9575, 0.9857, 0.7731], ["O", 0.3818, 0.0493, 0.7101], ["O", 0.2856, 0.1279, 0.962], ["O", 0.0283, 0.636, 0.9084], ["O", 0.6478, 0.5561, 0.6832], ["Ga", 0.6499, 0.2968, 0.7681], ["Ga", 0.6854, 0.5229, 0.7272], ["Ga", 0.7702, 0.5628, 0.8445], ["O", 0.1766, 0.1436, 0.9081], ["O", 0.5231, 0.048, 0.958], ["Ga", 0.3105, 0.2957, 0.6554], ["O", 0.8432, 0.6553, 0.6377], ["O", 0.1344, 0.5961, 0.69], ["O", 0.0091, 0.3722, 0.7299], ["Ga", 0.9611, 0.4537, 0.7005], ["O", 0.6839, 0.3338, 0.9624], ["O", 0.2318, 0.854, 0.9566], ["Ga", 0.4964, 0.8707, 0.6537], ["Ge", 0.1873, 0.6776, 0.6551], ["Ge", 0.9969, 0.4083, 0.7661], ["O", 0.4855, 0.2449, 0.9237], ["O", 0.6932, 0.0362, 0.8064], ["Ga", 0.319, 0.7076, 0.7119], ["O", 0.5335, 0.5401, 0.7378], ["O", 0.4513, 0.4688, 0.6384], ["O", 0.8225, 0.2881, 0.7756], ["O", 0.3955, 0.4008, 0.7881], ["O", 0.9976, 0.024, 0.9579], ["Ga", 0.3688, 0.0403, 0.9389], ["O", 0.9921, 0.0041, 0.7321], ["O", 0.1536, 0.1012, 0.7851], ["Ga", 0.4443, 0.9268, 0.8778], ["O", 0.2656, 0.795, 0.7418], ["O", 0.0528, 0.5273, 0.6367], ["O", 0.14, 0.2743, 0.8246], ["O", 0.5401, 0.0313, 0.6331]]}, "structure_after_r2scan": {"lattice_angstrom": [[9.567, 5.524, 0.0], [-9.567, 5.524, 0.0], [0.0, 0.0, 46.971]], "sites_fractional": [["Ga", 0.0039, 0.5032, 0.5992], ["Ga", 0.1664, 0.8302, 0.5971], ["Ga", 0.9975, 0.995, 0.5975], ["Ga", 0.1623, 0.3303, 0.5977], ["Ga", 0.3314, 0.668, 0.5948], ["Ga", 0.3305, 0.1632, 0.5986], ["Ga", 0.4922, 0.4926, 0.5993], ["Ga", 0.6575, 0.8228, 0.6014], ["Ga", 0.504, 0.0043, 0.5952], ["Ga", 0.6736, 0.3359, 0.5969], ["Ga", 0.8327, 0.6618, 0.5976], ["Ga", 0.8338, 0.1626, 0.5957], ["N", 0.1651, 0.6671, 0.5823], ["N", 0.3318, 0.9977, 0.5842], ["N", 0.1626, 0.1643, 0.5839], ["N", 0.3298, 0.4973, 0.5843], ["N", 0.5032, 0.8341, 0.5834], ["N", 0.5013, 0.3316, 0.5849], ["N", 0.6623, 0.6606, 0.5862], ["N", 0.8264, 0.9894, 0.5849], ["N", 0.6715, 0.1699, 0.5825], ["N", 0.8386, 0.5022, 0.5833], ["N", 0.9994, 0.8294, 0.5837], ["N", 0.9994, 0.3339, 0.5842], ["Ga", 0.1656, 0.6666, 0.5416], ["Ga", 0.3326, 0.9997, 0.5423], ["Ga", 0.166, 0.1664, 0.5424], ["Ga", 0.3328, 0.4991, 0.5423], ["Ga", 0.5017, 0.8338, 0.5421], ["Ga", 0.5003, 0.3332, 0.5428], ["Ga", 0.6659, 0.6663, 0.5432], ["Ga", 0.8317, 0.9974, 0.5428], ["Ga", 0.6677, 0.1678, 0.5415], ["Ga", 0.8348, 0.5007, 0.5422], ["Ga", 0.0, 0.8327, 0.5422], ["Ga", 0.0004, 0.3344, 0.5424], ["N", 0.0, 0.5, 0.5284], ["N", 0.1667, 0.8333, 0.5284], ["N", 0.0, 0.0, 0.5284], ["N", 0.1667, 0.3333, 0.5284], ["N", 0.3333, 0.6667, 0.5284], ["N", 0.3333, 0.1667, 0.5284], ["N", 0.5, 0.5, 0.5284], ["N", 0.6667, 0.8333, 0.5284], ["N", 0.5, 0.0, 0.5284], ["N", 0.6667, 0.3333, 0.5284], ["N", 0.8333, 0.6667, 0.5284], ["N", 0.8333, 0.1667, 0.5284], ["Ga", 0.0, 0.5, 0.4867], ["Ga", 0.1667, 0.8333, 0.4867], ["Ga", 0.0, 0.0, 0.4867], ["Ga", 0.1667, 0.3333, 0.4867], ["Ga", 0.3333, 0.6667, 0.4867], ["Ga", 0.3333, 0.1667, 0.4867], ["Ga", 0.5, 0.5, 0.4867], ["Ga", 0.6667, 0.8333, 0.4867], ["Ga", 0.5, 0.0, 0.4867], ["Ga", 0.6667, 0.3333, 0.4867], ["Ga", 0.8333, 0.6667, 0.4867], ["Ga", 0.8333, 0.1667, 0.4867], ["N", 0.1667, 0.6667, 0.4731], ["N", 0.3333, 1.0, 0.4731], ["N", 0.1667, 0.1667, 0.4731], ["N", 0.3333, 0.5, 0.4731], ["N", 0.5, 0.8333, 0.4731], ["N", 0.5, 0.3333, 0.4731], ["N", 0.6667, 0.6667, 0.4731], ["N", 0.8333, 1.0, 0.4731], ["N", 0.6667, 0.1667, 0.4731], ["N", 0.8333, 0.5, 0.4731], ["N", 0.0, 0.8333, 0.4731], ["N", 1.0, 0.3333, 0.4731], ["Ga", 0.1667, 0.6667, 0.4315], ["Ga", 0.3333, 1.0, 0.4315], ["Ga", 0.1667, 0.1667, 0.4315], ["Ga", 0.3333, 0.5, 0.4315], ["Ga", 0.5, 0.8333, 0.4315], ["Ga", 0.5, 0.3333, 0.4315], ["Ga", 0.6667, 0.6667, 0.4315], ["Ga", 0.8333, 1.0, 0.4315], ["Ga", 0.6667, 0.1667, 0.4315], ["Ga", 0.8333, 0.5, 0.4315], ["Ga", 0.0, 0.8333, 0.4315], ["Ga", 1.0, 0.3333, 0.4315], ["N", 0.0, 0.5, 0.4178], ["N", 0.1667, 0.8333, 0.4178], ["N", 0.0, 0.0, 0.4178], ["N", 0.1667, 0.3333, 0.4178], ["N", 0.3333, 0.6667, 0.4178], ["N", 0.3333, 0.1667, 0.4178], ["N", 0.5, 0.5, 0.4178], ["N", 0.6667, 0.8333, 0.4178], ["N", 0.5, 0.0, 0.4178], ["N", 0.6667, 0.3333, 0.4178], ["N", 0.8333, 0.6667, 0.4178], ["N", 0.8333, 0.1667, 0.4178], ["Ga", 0.0, 0.5, 0.3762], ["Ga", 0.1667, 0.8333, 0.3762], ["Ga", 0.0, 0.0, 0.3762], ["Ga", 0.1667, 0.3333, 0.3762], ["Ga", 0.3333, 0.6667, 0.3762], ["Ga", 0.3333, 0.1667, 0.3762], ["Ga", 0.5, 0.5, 0.3762], ["Ga", 0.6667, 0.8333, 0.3762], ["Ga", 0.5, 0.0, 0.3762], ["Ga", 0.6667, 0.3333, 0.3762], ["Ga", 0.8333, 0.6667, 0.3762], ["Ga", 0.8333, 0.1667, 0.3762], ["N", 0.1667, 0.6667, 0.3625], ["N", 0.3333, 1.0, 0.3625], ["N", 0.1667, 0.1667, 0.3625], ["N", 0.3333, 0.5, 0.3625], ["N", 0.5, 0.8333, 0.3625], ["N", 0.5, 0.3333, 0.3625], ["N", 0.6667, 0.6667, 0.3625], ["N", 0.8333, 1.0, 0.3625], ["N", 0.6667, 0.1667, 0.3625], ["N", 0.8333, 0.5, 0.3625], ["N", 0.0, 0.8333, 0.3625], ["N", 1.0, 0.3333, 0.3625], ["H", 0.3333, 1.0, 0.3408], ["H", 0.1667, 0.1667, 0.3408], ["H", 0.3333, 0.5, 0.3408], ["H", 0.5, 0.8333, 0.3408], ["H", 0.6667, 0.6667, 0.3408], ["H", 0.6667, 0.1667, 0.3408], ["H", 0.8333, 0.5, 0.3408], ["H", 0.0, 0.8333, 0.3408], ["H", 1.0, 0.3333, 0.3408], ["Ga", 0.0008, 0.5035, 0.0002], ["Ga", 0.1688, 0.8291, 0.9979], ["Ga", 0.9982, 0.0007, 0.0003], ["Ga", 0.171, 0.3358, 0.9999], ["Ga", 0.3334, 0.6657, 0.0021], ["Ga", 0.3337, 0.1654, 0.0011], ["Ga", 0.5159, 0.5125, 0.9957], ["Ga", 0.6747, 0.838, 0.9994], ["Ga", 0.5037, 0.0049, 0.9994], ["Ga", 0.671, 0.3413, 0.0006], ["Ga", 0.8212, 0.6554, 0.0006], ["Ga", 0.8321, 0.17, 0.9986], ["N", 0.1686, 0.6695, 0.0149], ["N", 0.3334, 0.9982, 0.0129], ["N", 0.1662, 0.1658, 0.013], ["N", 0.3388, 0.4991, 0.0131], ["N", 0.5047, 0.8379, 0.0117], ["N", 0.4978, 0.3349, 0.0123], ["N", 0.6665, 0.6757, 0.0158], ["N", 0.8371, 0.0068, 0.0134], ["N", 0.6669, 0.1691, 0.0139], ["N", 0.8361, 0.4998, 0.0157], ["N", 0.998, 0.8301, 0.0102], ["N", 0.0029, 0.334, 0.0122], ["Ga", 0.1664, 0.667, 0.0556], ["Ga", 0.3335, 0.9992, 0.0549], ["Ga", 0.1665, 0.167, 0.0553], ["Ga", 0.3351, 0.4995, 0.0546], ["Ga", 0.5015, 0.8343, 0.0545], ["Ga", 0.5002, 0.335, 0.0544], ["Ga", 0.6655, 0.6671, 0.0558], ["Ga", 0.8331, 0.0008, 0.055], ["Ga", 0.6668, 0.1672, 0.0551], ["Ga", 0.8336, 0.4997, 0.056], ["Ga", 0.9994, 0.8319, 0.0541], ["Ga", 0.0001, 0.3334, 0.0545], ["N", 0.0, 0.5, 0.0689], ["N", 0.1667, 0.8333, 0.0689], ["N", 0.0, 0.0, 0.0689], ["N", 0.1667, 0.3333, 0.0689], ["N", 0.3333, 0.6667, 0.0689], ["N", 0.3333, 0.1667, 0.0689], ["N", 0.5, 0.5, 0.0689], ["N", 0.6667, 0.8333, 0.0689], ["N", 0.5, 0.0, 0.0689], ["N", 0.6667, 0.3333, 0.0689], ["N", 0.8333, 0.6667, 0.0689], ["N", 0.8333, 0.1667, 0.0689], ["Ga", 0.0, 0.5, 0.1106], ["Ga", 0.1667, 0.8333, 0.1106], ["Ga", 0.0, 0.0, 0.1106], ["Ga", 0.1667, 0.3333, 0.1106], ["Ga", 0.3333, 0.6667, 0.1106], ["Ga", 0.3333, 0.1667, 0.1106], ["Ga", 0.5, 0.5, 0.1106], ["Ga", 0.6667, 0.8333, 0.1106], ["Ga", 0.5, 0.0, 0.1106], ["Ga", 0.6667, 0.3333, 0.1106], ["Ga", 0.8333, 0.6667, 0.1106], ["Ga", 0.8333, 0.1667, 0.1106], ["N", 0.1667, 0.6667, 0.1242], ["N", 0.3333, 1.0, 0.1242], ["N", 0.1667, 0.1667, 0.1242], ["N", 0.3333, 0.5, 0.1242], ["N", 0.5, 0.8333, 0.1242], ["N", 0.5, 0.3333, 0.1242], ["N", 0.6667, 0.6667, 0.1242], ["N", 0.8333, 1.0, 0.1242], ["N", 0.6667, 0.1667, 0.1242], ["N", 0.8333, 0.5, 0.1242], ["N", 0.0, 0.8333, 0.1242], ["N", 1.0, 0.3333, 0.1242], ["Ga", 0.1667, 0.6667, 0.1659], ["Ga", 0.3333, 1.0, 0.1659], ["Ga", 0.1667, 0.1667, 0.1659], ["Ga", 0.3333, 0.5, 0.1659], ["Ga", 0.5, 0.8333, 0.1659], ["Ga", 0.5, 0.3333, 0.1659], ["Ga", 0.6667, 0.6667, 0.1659], ["Ga", 0.8333, 1.0, 0.1659], ["Ga", 0.6667, 0.1667, 0.1659], ["Ga", 0.8333, 0.5, 0.1659], ["Ga", 0.0, 0.8333, 0.1659], ["Ga", 1.0, 0.3333, 0.1659], ["N", 0.0, 0.5, 0.1795], ["N", 0.1667, 0.8333, 0.1795], ["N", 0.0, 0.0, 0.1795], ["N", 0.1667, 0.3333, 0.1795], ["N", 0.3333, 0.6667, 0.1795], ["N", 0.3333, 0.1667, 0.1795], ["N", 0.5, 0.5, 0.1795], ["N", 0.6667, 0.8333, 0.1795], ["N", 0.5, 0.0, 0.1795], ["N", 0.6667, 0.3333, 0.1795], ["N", 0.8333, 0.6667, 0.1795], ["N", 0.8333, 0.1667, 0.1795], ["Ga", 0.0, 0.5, 0.2212], ["Ga", 0.1667, 0.8333, 0.2212], ["Ga", 0.0, 0.0, 0.2212], ["Ga", 0.1667, 0.3333, 0.2212], ["Ga", 0.3333, 0.6667, 0.2212], ["Ga", 0.3333, 0.1667, 0.2212], ["Ga", 0.5, 0.5, 0.2212], ["Ga", 0.6667, 0.8333, 0.2212], ["Ga", 0.5, 0.0, 0.2212], ["Ga", 0.6667, 0.3333, 0.2212], ["Ga", 0.8333, 0.6667, 0.2212], ["Ga", 0.8333, 0.1667, 0.2212], ["N", 0.1667, 0.6667, 0.2348], ["N", 0.3333, 1.0, 0.2348], ["N", 0.1667, 0.1667, 0.2348], ["N", 0.3333, 0.5, 0.2348], ["N", 0.5, 0.8333, 0.2348], ["N", 0.5, 0.3333, 0.2348], ["N", 0.6667, 0.6667, 0.2348], ["N", 0.8333, 1.0, 0.2348], ["N", 0.6667, 0.1667, 0.2348], ["N", 0.8333, 0.5, 0.2348], ["N", 0.0, 0.8333, 0.2348], ["N", 1.0, 0.3333, 0.2348], ["H", 0.3333, 1.0, 0.2565], ["H", 0.1667, 0.1667, 0.2565], ["H", 0.3333, 0.5, 0.2565], ["H", 0.5, 0.8333, 0.2565], ["H", 0.6667, 0.6667, 0.2565], ["H", 0.6667, 0.1667, 0.2565], ["H", 0.8333, 0.5, 0.2565], ["H", 0.0, 0.8333, 0.2565], ["H", 1.0, 0.3333, 0.2565], ["O", 0.5721, 0.2277, 0.8038], ["O", 0.2252, 0.5624, 0.9151], ["O", 0.8034, 0.107, 0.7283], ["Ga", 0.1704, 0.6168, 0.8805], ["Ga", 0.2067, 0.2914, 0.7829], ["O", 0.8001, 0.152, 0.9598], ["O", 0.6052, 0.7101, 0.7985], ["O", 0.438, 0.9856, 0.8416], ["O", 0.1911, 0.8828, 0.8142], ["O", 0.1996, 0.6317, 0.8131], ["Ge", 0.8496, 0.8846, 0.9383], ["Ga", 0.5332, 0.6102, 0.6668], ["O", 0.7339, 0.355, 0.6344], ["O", 0.3124, 0.157, 0.6364], ["Ge", 0.4696, 0.224, 0.703], ["Ga", 0.43, 0.9759, 0.7402], ["Ge", 0.7184, 0.8835, 0.811], ["O", 0.6477, 0.0157, 0.6775], ["Ge", 0.201, 0.9703, 0.7828], ["O", 0.9949, 0.827, 0.6876], ["O", 0.3397, 0.9875, 0.9017], ["O", 0.7649, 0.9253, 0.7703], ["O", 0.9899, 0.5273, 0.9629], ["O", 0.334, 0.7169, 0.632], ["Ge", 0.675, 0.1807, 0.944], ["Ge", 0.7513, 0.9653, 0.8768], ["Ga", 0.612, 0.3198, 0.893], ["O", 0.4624, 0.4985, 0.9552], ["O", 0.1481, 0.7553, 0.8577], ["O", 0.3446, 0.8092, 0.6781], ["Ge", 0.6817, 0.958, 0.7096], ["Ge", 0.7778, 0.1005, 0.7684], ["Ge", 0.8952, 0.8485, 0.7141], ["O", 0.5946, 0.7738, 0.642], ["Ge", 0.3691, 0.4834, 0.7286], ["Ga", 0.2692, 0.0943, 0.8814], ["O", 0.3564, 0.7483, 0.8659], ["Ge", 0.1691, 0.1613, 0.9433], ["O", 0.8868, 0.3064, 0.6758], ["O", 0.0297, 0.8512, 0.7705], ["O", 0.8283, 0.5015, 0.7003], ["Ga", 0.5218, 0.0345, 0.8029], ["O", 0.3096, 0.5951, 0.7446], ["O", 0.0495, 0.1894, 0.6873], ["Ge", 0.1789, 0.4596, 0.8281], ["O", 0.6039, 0.0915, 0.7619], ["O", 0.9109, 0.9574, 0.8142], ["Ge", 0.989, 0.2434, 0.659], ["O", 0.1369, 0.8065, 0.639], ["O", 0.5168, 0.8686, 0.7253], ["O", 0.6123, 0.9604, 0.895], ["O", 0.7486, 0.8501, 0.6991], ["O", 0.5771, 0.3171, 0.7327], ["O", 0.901, 0.6756, 0.8165], ["O", 0.3609, 0.5379, 0.8345], ["Ga", 0.2627, 0.6907, 0.774], ["O", 0.592, 0.4938, 0.8303], ["O", 0.6918, 0.55, 0.9734], ["O", 0.3691, 0.0441, 0.7714], ["Ga", 0.0282, 0.1991, 0.7263], ["Ga", 0.9117, 0.6557, 0.775], ["O", 0.7093, 0.3875, 0.8579], ["Ge", 0.8994, 0.6589, 0.9068], ["O", 0.6796, 0.8449, 0.8482], ["Ga", 0.6012, 0.4431, 0.9425], ["O", 0.04, 0.5893, 0.7672], ["O", 0.3697, 0.3012, 0.6924], ["O", 0.8943, 0.116, 0.8638], ["Ga", 0.0209, 0.1036, 0.8414], ["O", 0.7338, 0.5121, 0.9115], ["Ga", 0.145, 0.6377, 0.943], ["O", 0.7486, 0.4923, 0.7665], ["O", 0.2955, 0.6328, 0.9644], ["O", 0.8835, 0.7067, 0.871], ["O", 0.2243, 0.3159, 0.7402], ["O", 0.1141, 0.0088, 0.856], ["O", 0.1504, 0.312, 0.6386], ["O", 0.9818, 0.9597, 0.6361], ["Ga", 0.0392, 0.8198, 0.8419], ["O", 0.3879, 0.5753, 0.6938], ["O", 0.1817, 0.3162, 0.9578], ["O", 0.4049, 0.8396, 0.798], ["Ga", 0.6916, 0.1839, 0.6564], ["Ge", 0.9848, 0.8187, 0.651], ["Ga", 0.3131, 0.5078, 0.9414], ["Ga", 0.5446, 0.3049, 0.8348], ["O", 0.9232, 0.7755, 0.9346], ["O", 0.599, 0.2647, 0.677], ["O", 0.8451, 0.1534, 0.6351], ["O", 0.9767, 0.1742, 0.7681], ["O", 0.4356, 0.224, 0.8654], ["O", 0.7122, 0.8315, 0.9612], ["Ge", 0.294, 0.7996, 0.832], ["Ga", 0.7273, 0.4628, 0.6659], ["O", 0.683, 0.2144, 0.9083], ["O", 0.8285, 0.9111, 0.9033], ["O", 0.8351, 0.7066, 0.737], ["O", 0.0908, 0.4585, 0.8586], ["O", 0.138, 0.4233, 0.7875], ["Ge", 0.4855, 0.545, 0.811], ["Ga", 0.9625, 0.9886, 0.7731], ["O", 0.3853, 0.0499, 0.7102], ["O", 0.2861, 0.1169, 0.961], ["O", 0.05, 0.6432, 0.9083], ["O", 0.6472, 0.5555, 0.6835], ["Ga", 0.6535, 0.2981, 0.7678], ["Ga", 0.6876, 0.525, 0.7274], ["Ga", 0.7757, 0.5681, 0.8443], ["O", 0.1738, 0.1408, 0.9077], ["O", 0.5064, 0.0319, 0.958], ["Ga", 0.3098, 0.2944, 0.6556], ["O", 0.8439, 0.6573, 0.638], ["O", 0.1356, 0.5984, 0.6904], ["O", 0.0137, 0.377, 0.7303], ["Ga", 0.9626, 0.4555, 0.7008], ["O", 0.6603, 0.3135, 0.9618], ["O", 0.2086, 0.8281, 0.9583], ["Ga", 0.4988, 0.8722, 0.654], ["Ge", 0.1893, 0.6792, 0.6554], ["Ge", 0.0013, 0.4149, 0.7663], ["O", 0.482, 0.3005, 0.9196], ["O", 0.7012, 0.0415, 0.8067], ["Ga", 0.3207, 0.7102, 0.7125], ["O", 0.5368, 0.5427, 0.7385], ["O", 0.4508, 0.4686, 0.6386], ["O", 0.828, 0.2917, 0.7757], ["O", 0.3967, 0.4032, 0.7884], ["O", 0.0011, 0.0277, 0.9582], ["Ga", 0.3378, 0.9948, 0.9413], ["O", 0.9975, 0.0077, 0.732], ["O", 0.1585, 0.1034, 0.7853], ["Ga", 0.4545, 0.9332, 0.8789], ["O", 0.2699, 0.7988, 0.7424], ["O", 0.0551, 0.5283, 0.637], ["O", 0.1418, 0.2739, 0.8249], ["O", 0.5421, 0.0321, 0.6333]]}, "definitions": "The barrier for holes is the channel's valence edge less the insulator's, and that for electrons is the insulator's conduction edge less the channel's. By our own rule, the glass's valence edge passes over one filled level for every 20 anions, which in oxides usually puts it 0.2 to 0.7 eV under the highest, and with nitrogen can put it further. Its conduction edge passes over up to as many empty levels that are spread over fewer than ten atoms.", "run_times": ["r²SCAN and HSE06 on the channel's crystal (4 atoms): 11 s on 16 vCPUs (Intel Xeon).", "melt, quench and vibrations of the glass with PET-MAD, 6 runs (116 atoms): 2,116 to 2,447 s each on 4 vCPUs (AMD EPYC).", "r²SCAN relaxation of the glass in the DFT code, 6 runs (116 atoms): 174 to 456 s each on 16 vCPUs (AMD EPYC, Intel Xeon).", "levels of the glass in the DFT code, once with HSE06 and twice with dielectric-dependent PBE0, 6 runs (116 atoms): 401 to 1,393 s each on 16 vCPUs (AMD EPYC).", "melt and quench of the insulator on the channel with PET-MAD, 10 runs (304 atoms): 1,415 to 4,714 s each on 16 vCPUs (AMD EPYC).", "r²SCAN relaxation of the stack in the DFT code, 10 runs (394 atoms): 307 to 777 s each on 16 vCPUs (AMD EPYC, Intel Xeon)."]}